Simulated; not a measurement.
{"formula": "Ca2PN3", "space_group": "Cmce", "property": "lattice thermal conductivity", "of": {"temperature_K": 600}, "method": {"name": "the phonons' Boltzmann equation with three-phonon, four-phonon and isotope scattering, and wave-like tunnelling between branches, on forces from r²SCAN", "program": "The DFT code, phono3py 4.13 and FourPhonon 1.3, with our own scripts for the force constants", "known_error": "In our test of r²SCAN near 300 K on 44 crystals that are bonded in three dimensions, it lay typically 13% above single crystals' measured values and 50% above polycrystals', and one in ten was off by a factor of 2."}, "notes": ["The crystal is taken as perfectly ordered, and any mixing of its elements on one kind of site, as in a solid solution, would usually lower the conductivity, and greatly if their masses differ widely.", "The conductivity is a mean over directions, for the perfect lattice as it is at 0 K, whether or not that survives to this temperature.", "The force constants were fitted to the forces in 58 randomly displaced supercells, with Born charges found by perturbation theory with r²SCAN.", "The strongest bonds set the cubic forces' share, which says little of a loosely held atom.", "The carriers' medians are weighted by the heat that each mode carries, and that of the free path needn't be the product of the other two. These medians follow whichever modes still carry the heat, so more scattering can raise them.", "Branches are counted from the lowest at each wavevector.", "The phonons' mesh has 270 wavevectors, and a listed mode's share of the heat is that of all its equivalent wavevectors together. The modes nearest Γ also stand for the longer waves that the mesh misses, so their shares, and those of the lowest frequencies, depend on the mesh.", "Tunnelling between branches is in the conductivity, and is left out of the shares of the heat and of the medians.", "The grains' walls are taken to scatter every phonon. The values by axis within one grain have the bulk crystal's tunnelling.", "An element's sites are numbered in the order in which the structure lists them.", "Wavevectors q are in the reciprocal axes of the conventional cell.", "The remaining notes are on the crystal's structure and ground state.", "The gap in r²SCAN is typically 20 to 30% too narrow, by our tests."], "structure": {"cell": {"a": 5.188, "b": 10.301, "c": 11.251}, "sites": [["Ca", "8f", 0, 0.0524, 0.1424], ["Ca", "8f", 0, 0.1377, 0.5741], ["P", "8f", 0, 0.2445, 0.3349], ["N", "8e", 0.25, 0.2887, 0.25], ["N", "8f", 0, 0.0888, 0.3597], ["N", "8f", 0, 0.1603, 0.9496]], "relaxed_in": "r²SCAN", "starting_structure": "a calculated one from the Materials Project"}, "values": {"conductivity_W_per_m_K": 3.9, "conductivity_by_axis_W_per_m_K": {"a": 4.9, "b": 3.2, "c": 3.6}, "isotopically_pure_conductivity_W_per_m_K": 3.9, "conductivity_in_100_nm_grains_W_per_m_K": 3.3, "conductivity_by_axis_within_one_100_nm_grain_W_per_m_K": {"a": 4.2, "b": 2.6, "c": 3.1}, "frequency_below_which_heat_is_carried_in_100_nm_grains_cm-1": {"50%": 112, "90%": 510}, "percent_of_heat_by_the_lowest_three_branches_in_100_nm_grains": 48, "lattice_thermal_diffusivity_mm2_per_s": 1.3, "isochoric_heat_capacity_MJ_per_m3_K": 2.95, "heat_carriers": {"median_free_path_nm": 12, "median_speed_km_per_s": 4.3, "median_lifetime_ps": 2.7, "percent_of_heat_capacity_that_carries_half_the_heat": 0.87}, "frequency_below_which_heat_is_carried_cm-1": {"50%": 103, "90%": 418}, "percent_of_heat_by_frequency_cm-1": {"0 to 100": 48, "100 to 200": 30, "200 to 300": 6, "300 to 400": 5, "400 to 500": 2, "500 to 600": 4, "over 600": 5}, "percent_of_heat_by_branch": {"1": 20, "2": 22, "3": 12, "4": 5, "5": 11, "6": 1, "7 to 72": 29}, "modes_that_carry_the_most_heat": [{"branch": 3, "at": "q = (0, 1/5, 0)", "equivalent_wavevectors": 2, "frequency_cm-1": 55, "speed_km_per_s": 8.3, "lifetime_ps": 11, "percent_of_heat": 3.4}, {"branch": 2, "at": "q = (1/9, 0, 0)", "equivalent_wavevectors": 2, "frequency_cm-1": 37, "speed_km_per_s": 5.0, "lifetime_ps": 25, "percent_of_heat": 3.2}, {"branch": 5, "at": "q = (1/9, 1/5, 1/3)", "equivalent_wavevectors": 8, "frequency_cm-1": 112, "speed_km_per_s": 7.3, "lifetime_ps": 2.8, "percent_of_heat": 2.9}, {"branch": 1, "at": "q = (1/9, 1/5, 0)", "equivalent_wavevectors": 4, "frequency_cm-1": 46, "speed_km_per_s": 4.8, "lifetime_ps": 13, "percent_of_heat": 2.7}, {"branch": 5, "at": "q = (1/9, 0, 1/3)", "equivalent_wavevectors": 4, "frequency_cm-1": 106, "speed_km_per_s": 7.6, "lifetime_ps": 3.5, "percent_of_heat": 2.3}, {"branch": 2, "at": "q = (0, 0, 1/3)", "equivalent_wavevectors": 2, "frequency_cm-1": 49, "speed_km_per_s": 4.5, "lifetime_ps": 13, "percent_of_heat": 2.0}, {"branch": 1, "at": "q = (1/9, 1/5, 1/3)", "equivalent_wavevectors": 8, "frequency_cm-1": 66, "speed_km_per_s": 4.9, "lifetime_ps": 4.2, "percent_of_heat": 1.9}, {"branch": 5, "at": "q = (0, 0, 1/3)", "equivalent_wavevectors": 2, "frequency_cm-1": 90, "speed_km_per_s": 7.4, "lifetime_ps": 4.4, "percent_of_heat": 1.9}], "heat_capacity_weighted_anharmonic_linewidth_percent_of_frequency": 3.0, "cubic_forces_at_classical_thermal_displacements_percent_of_harmonic": 19, "four_phonon_percent_of_heat_carrying_phonons_scattering": 12, "tunnelling_percent_of_conductivity": 17}, "ground_state": {"method": "r²SCAN", "program": "dft", "energy_above_hull_meV_per_atom": 0, "magnetic_order": "none"}, "notes_on_the_results": {"notes": ["The conductivity would be 13% higher without four-phonon scattering, and unchanged in the relaxation-time approximation.", "Our own correction for the longest sound waves, which phono3py's mesh samples poorly, gives 12% of the conductivity.", "Tunnelling isn't calculated again for the mean values without four-phonon scattering, with one isotope of each element and in grains, but is held at 0.65 W/(m K).", "By the fitted force constants, the lowest optical mode at Γ is 110 cm⁻¹, moving the atoms mostly along a, with 68% of its kinetic energy on Ca (36% on Ca2 and 32% on Ca1) and 27% on N (14% on N2 and 13% on N1); and the lowest mode of the waves that double the cell, at q = (0, 0, 1/2), is 64 cm⁻¹, moving the atoms mostly along b, with 55% of its kinetic energy on Ca (29% on Ca1 and 26% on Ca2), 27% on N and 19% on P.", "A separate calculation of its harmonic spectrum, by frozen waves, found no imaginary mode at its own wavevectors."]}, "run_times": {"this_property": ["Drawing of randomly displaced supercells: 3 s on 4 vCPUs (AMD EPYC).", "r²SCAN single point, 60 runs: from 9 s (72 atoms, 4 k-points) to 47 s (120 atoms, 6 k-points) on 16 vCPUs, summing to 17 min.", "r²SCAN single point, 2 runs (72 atoms, 3 k-points): 18 to 21 s each on 4 vCPUs (AMD EPYC).", "r²SCAN DFPT permittivity and Born charges with their ground state (24 atoms, 30 k-points, further k-points of its own for the field's response): 59 s on 4 vCPUs (Intel Xeon 6975P-C).", "phono3py and FourPhonon, phonon Boltzmann transport with three-phonon scattering and randomly sampled four-phonon processes, after a fit of force constants to given forces (24 atoms, 270 three-phonon q-points): 5.0 min on 16 vCPUs (AMD EPYC).", "Together these used 6.0 vCPU-hours."]}}